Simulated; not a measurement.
{"formula": "Ba2Cu2Cd2S5", "space_group": "C2/m", "property": "band gap under pressure", "method": {"name": "r²SCAN, from cells of slightly less and more volume with the shape and atoms relaxed, at 0 K", "program": "dft", "known_error": "In our tests of r²SCAN on nine mostly stiff crystals without moments, the gap's dE/d ln V was on average 1.0 eV from the measured one and its dE/dP 7 meV per GPa, though a soft crystal's error per GPa can be many times that."}, "notes": ["The remaining notes are on the crystal's structure and ground state.", "r²SCAN puts Cu's and Ag's filled d levels too high, so such a compound's gap is typically 0.6 to 1.1 eV too narrow, and can close."], "structure": {"cell": {"a": 14.717, "b": 4.102, "c": 9.204, "beta": 113.58}, "sites": [["Ba", "4i", 0.3298, 0, 0.8038], ["Cu", "4i", 0.3759, 0, 0.4533], ["Cd", "4i", 0.0503, 0, 0.7572], ["S", "2a", 0, 0, 0], ["S", "4i", 0.1285, 0, 0.4409], ["S", "4i", 0.3369, 0, 0.1852]], "relaxed_in": "r²SCAN", "starting_structure": "a calculated one from the Open Quantum Materials Database"}, "values": {"gap_slope_with_pressure_meV_per_GPa": 78.0, "gap_slope_with_log_volume_eV": -3.74, "least_direct_gap_slope_with_log_volume_eV": -3.74, "hydrostatic_bulk_modulus_GPa": 47.9}, "ground_state": {"method": "r²SCAN", "program": "dft", "energy_above_hull_meV_per_atom": 9, "band_gap_eV": 1.49, "magnetic_order": "none"}, "notes_on_the_results": {"notes": ["With 2% less and more volume (steps of 0.02 in ln V), and the shape and atoms relaxed, the pressure changes by +1.01 and −0.91 GPa, which is a bulk modulus of 47.9 GPa. Each 1% of volume changes a by 0.41%, b by 0.16% and c by 0.43%, and the angles too.", "The r²SCAN gap changes by +73 meV when squeezed and by −77 meV when stretched, so dE/d ln V is −3.74 eV and dE/dP is 78.0 meV per GPa.", "The gap stays direct, so the least direct gap has nearly the same slope."]}, "run_times": {"this_property": ["r²SCAN relaxation in a fixed cell, 9 runs (11 atoms, 144 k-points): from 11 s (2 steps) to 23 s (5 steps) on 16 vCPUs (AMD EPYC), summing to 2.6 min.", "r²SCAN single point with band energies, 3 runs (11 atoms): from 14 s (36 k-points, bands at 34 k-points) to 22 s (48 k-points, bands at 34 k-points) on 4 vCPUs (AMD EPYC), summing to 51 s.", "Together these used 45 vCPU-minutes."]}}